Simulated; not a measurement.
{"formula": "SrMn3Cr4O12", "space_group": "Im-3", "property": "magnetic ground state among collinear orders", "method": {"name": "r²SCAN+U (U = 1.7 eV on Mn and 1 eV on Cr)", "program": "dft", "known_error": "On oxides and halides with a U in our tests, it told rightly whether a magnet has a net moment or is an antiferromagnet in 158 of 184, missed measured ordered moments by 0.3 μB on average, and gave an order to 10 of 11 that really have none. Its competing phases and elements may have used any of our builds. Put on one zero, their energies agreed within 0.13 meV per atom in nine of ten, but about one magnetic run in fifty ended in another state."}, "notes": ["The moments are spins alone, and a site's is that within a sphere whose radius is about 0.4 of its atom's shortest bond.", "The polarisation is averaged over about 0.1 eV."], "caution": "Some of these results are doubtful; see the notes after them.", "structure": {"cell": {"a": 7.377}, "sites": [["Sr", "2a", 0, 0, 0], ["Mn", "6b", 0, 0.5, 0.5], ["Cr", "8c", 0.25, 0.25, 0.25], ["O", "24g", 0, 0.1802, 0.3115]], "relaxed_in": "r²SCAN+U (U = 1.7 eV on Mn and 1 eV on Cr)", "starting_structure": "a calculated one from the Alexandria database"}, "values": {"magnetic_order": "ferromagnetic", "kind_of_order_is_decided_in_this_method": false, "net_moment_μB_per_formula_unit": 23.0, "magnetisation_T": 1.34, "site_moments_μB": {"Mn": 3.42, "Cr": 2.3}, "spin_polarisation_at_fermi_level_percent": 100, "whole_band_gap_of_the_insulating_spin_eV": 3.84, "list_of_orders": [{"order": "parallel spins", "energy_meV_per_magnetic_atom": 0}, {"order": "spins opposed in 1/4 of the Cr–Mn pairs at 3.19 Å and half of the Cr–Cr pairs at 3.69 Å", "energy_meV_per_magnetic_atom": 13.4}, {"order": "spins opposed in 1/4 of the Cr–Mn pairs at 3.19 Å and 1/3 of the Cr–Cr pairs at 3.69 Å", "energy_meV_per_magnetic_atom": 15.2}, {"order": "Cr opposed to Mn (spins opposed in all of the Cr–Mn pairs at 3.19 Å and none of the Cr–Cr pairs at 3.69 Å)", "energy_meV_per_magnetic_atom": 57}]}, "ground_state": {"method": "r²SCAN+U", "program": "dft", "energy_above_hull_meV_per_atom": 3}, "notes_on_the_results": {"notes": ["By their coarse meshes of k-points, the list's energies can be several meV off.", "This is the lowest state found from ten collinear starts. The list's distances and energies, per Mn or Cr atom, are from rougher runs with fewer k-points, on the structure relaxed from parallel spins. With the two compared states relaxed and with the full k-points, the best other state lies 9.9 meV per Mn or Cr atom higher. The list leaves out further states, from +15.5 up.", "The electrons with a U may settle in several states, and this is the lowest that a search found in this cell.", "The ground state's Fermi level lies about 0.2 eV below a gap of about 1.4 eV, with 1 hole between them for every 20 atoms. It is a half-metal, with its gap in the minority spin.", "The crystal comes out as a metal with its U, which suits insulators: a U favours moments, and an order of charges or orbitals that would open a gap can be missed."]}}